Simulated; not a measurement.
{"formula": "W4Cr3", "space_group": "I4/mmm", "property": "Bader charges", "method": {"name": "r²SCAN, with Bader's analysis of the density", "program": "our DFT code", "known_error": "In our tests on over 100 crystals, our DFT code's and VASP's mean charges of an element differed by 0.01 e in the median, and by about 0.3 e at most, in perchlorates, where our DFT code's match a calculation with all the electrons."}, "notes": ["Sites are numbered by element in the order of the structure's list, and are given only where an element's atoms differ by 0.05 e or more.", "A Bader charge is not an oxidation state: in a salt it's usually smaller, and in an alloy it also counts how the atoms share the space.", "Our own script averages the atoms' charges, and gives any maximum of the density on a bond between two like atoms of a non-metal or metalloid to those atoms.", "Electrons between the atoms, as in an electride, count as an atom's unless the density has a maximum there.", "The values leave out spin–orbit coupling.", "The remaining notes are on the crystal's structure and ground state.", "r²SCAN puts the magnetic metals Cr, Fe and Co too low in energy beside many of their compounds, so one that has been made can seem unstable, most of all where that element is among its competing phases.", "r²SCAN can give a metal moments that are too large, or that the real one lacks, and can choose the wrong order."], "structure": {"cell": {"a": 3.067, "c": 21.365}, "sites": [["W", "4e", 0, 0, 0.1453], ["W", "4e", 0, 0, 0.4297], ["Cr", "2a", 0, 0, 0], ["Cr", "4e", 0, 0, 0.2847]], "relaxed_in": "r²SCAN", "starting_structure": "a calculated one from the Alexandria database"}, "values": {"mean_charges_e": {"W": -0.2, "Cr": 0.27}, "charges_of_unlike_sites_e": {"W1": -0.26, "W2": -0.14, "Cr1": 0.31, "Cr2": 0.25}, "mean_basin_volumes_Å3": {"W": 16.4, "Cr": 11.6}}, "ground_state": {"method": "r²SCAN", "program": "our DFT code", "energy_above_hull_meV_per_atom": 172, "magnetic_order": "antiferromagnetic"}, "run_times": {"this_property": ["Our DFT code, r²SCAN single point with Bader charges (14 atoms, 512 k-points, spin-polarised): 83 s on 16 vCPUs (Intel Xeon)."]}}